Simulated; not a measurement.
{"formula": "Lu2TiO5", "space_group": "Pnma", "property": "surface energy and band edges", "of": {"face": "(2 1 0)", "termination": "4 O, with O at 0.18 Å beneath it as cut"}, "method": {"name": "r²SCAN on a slab, with HSE06 for the band edges that are marked so", "program": "dft", "known_error": "In our tests on ten faces, ionisation energies were on average 0.4 eV off in HSE06 and 0.8 in r²SCAN, and up to 1.1 and 1.7 too low (MgO), and seven faces' affinities 0.3 and 0.4 eV off on average, and up to 0.9 and 1.2; the surface energy is untested."}, "notes": ["The cut breaks 11.5 Lu–O (2.23 to 2.32 Å) and 2.9 Ti–O (1.93 Å) bonds per nm², for the two new faces together.", "The slab is bare and stoichiometric. A learned potential (PET-OMat) chose its cut and starting positions, from which r²SCAN relaxed it, with its middle held. A reconstruction may have been missed.", "The remaining notes are on the crystal's structure and ground state.", "In a wide-gap oxide of Ti, V, Nb, Ta, Mo or W, the gap in r²SCAN is typically 0 to 15% below the measured edge of absorption, by our tests."], "caution": "The crystal's structure or ground state is in some doubt; see the notes after the results.", "structure": {"cell": {"a": 10.167, "b": 3.612, "c": 11.136}, "sites": [["Lu", "4c", 0.1203, 0.25, 0.2249], ["Lu", "4c", 0.1354, 0.25, 0.556], ["Ti", "4c", 0.1692, 0.25, 0.883], ["O", "4c", 0.2246, 0.25, 0.0458], ["O", "4c", 0.2504, 0.25, 0.7295], ["O", "4c", 0.2635, 0.25, 0.3856], ["O", "4c", 0.4947, 0.25, 0.106], ["O", "4c", 0.4991, 0.25, 0.6523]], "relaxed_in": "r²SCAN", "starting_structure": "a calculated one from the Materials Project", "slab": {"atoms": 192, "thickness_A": 17.7, "surface_cell": {"a": 11.14, "b": 12.47, "gamma": 90.0}}}, "values": {"surface_energy_J_per_m2": 0.97, "ionisation_energy_eV": 6.57, "electron_affinity_eV": 2.91, "ionisation_energy_hse06_eV": 7.4, "electron_affinity_hse06_eV": 2.29, "gap_at_face_eV": 3.66, "tensile_surface_stress_averaged_over_directions_N_per_m": 2.5, "outer_atoms_move_out_from_slab_middle_A": {"O": {"least": -0.35, "greatest": 0.19}}}, "ground_state": {"method": "r²SCAN", "program": "dft", "energy_above_hull_meV_per_atom": 0, "magnetic_order": "none"}, "notes_on_the_results": {"notes": ["The remaining notes are on the crystal's structure and ground state.", "Only estimates put some other structures of this formula higher, so one may still be lower. They rest partly on a stored DFT result in the DFT code's r²SCAN+rVV10, shifted by a fit to the scale of the DFT code's r²SCAN, and partly on a structure that a learned potential relaxed, and DFT didn't."]}, "run_times": {"this_property": ["The learned potential PET-OMat, first guess at the structure, which DFT may not use (32 atoms): 13 s on 4 vCPUs (Intel Xeon).", "The learned potential PET-OMat, screening and relaxations of candidate slabs, 4 runs: from 2.6 min (at most 128 atoms, 1 face) to 17 min (at most 128 atoms, 15 faces) on 16 vCPUs, summing to 30 min.", "r²SCAN relaxation in a fixed cell, 8 runs (cell with vacuum): from 29 s (32 atoms, 10 k-points, 8 steps) to 5.7 min (192 atoms, 4 k-points, 6 steps) on 16 vCPUs (Intel Xeon), summing to 15 min.", "r²SCAN single point, 8 runs (cell with vacuum): from 24 s (64 atoms, 4 k-points) to 3.1 min (192 atoms, 4 k-points) on 16 vCPUs (Intel Xeon), summing to 9.2 min.", "r²SCAN single point, 7 runs (32 atoms): from 30 s (8 k-points, cell with vacuum) to 84 s (12 k-points, cell with vacuum) on 4 vCPUs (Intel Xeon), summing to 6.7 min.", "r²SCAN single point with band energies, 4 runs (cell with vacuum): from 75 s (64 atoms, 12 k-points, bands at 21 k-points) to 4.8 min (96 atoms, 12 k-points, bands at 21 k-points) on 16 vCPUs, summing to 11 min.", "r²SCAN single point with band energies, 2 runs (32 atoms, bands at 1 k-point): 21 s (12 k-points) and 43 s (24 k-points) on 4 vCPUs (Intel Xeon).", "HSE06 single point with band energies (32 atoms, 12 k-points, bands at 3 k-points): 55 s on 16 vCPUs (Intel Xeon).", "HSE06 single point, 4 runs (cell with vacuum): from 77 s (32 atoms, 8 k-points) to 7.0 min (128 atoms, 2 k-points) on 16 vCPUs (Intel Xeon), summing to 13 min.", "Together these used 21 vCPU-hours.", "These runs were for 4 cuts of its faces together."]}}